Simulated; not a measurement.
{"formula": "SnNb3S6", "space_group": "P6_322", "property": "Seebeck coefficient against doping and temperature", "of": {"carriers": "holes"}, "method": {"name": "Boltzmann equation at a constant relaxation time, on r²SCAN's bands with spin–orbit coupling", "program": "The DFT code and BoltzTraP2 26.3.1", "known_error": "In our tests on six undoped semimetals at 300 K, it had the wrong sign in four, and missed the measured coefficients by 9 to 177 μV/K. In later tests with the DFT code on ScAs and WSi₂, whose bands overlap by over 1 eV, it had the right signs, and missed their small coefficients by up to 7 μV/K. Our only test on a doped crystal whose bands overlap by over 0.1 eV in r²SCAN was Cu₃SbSe₄, which is really a semiconductor, and there it missed measured coefficients by up to 340 μV/K. Our checks add no k-points between the lines that a note describes, so a value can occasionally be off by several times what they show, above all where many bands cross near an edge, as in a supercell."}, "notes": ["Each mass is that of one parabolic band with as many holes and the same conductivity or Seebeck coefficient. Those are of the holes alone, and count the undoped crystal's own among them.", "The values without an axis are for grains of all orientations side by side.", "While one sign of carrier conducts, the coefficient depends on how the relaxation time changes with energy, and not on its length. The second set of values has scattering in proportion to the density of states, which in doped crystals missed measurements by more, nearly always falling short, and sometimes had the wrong sign. Among undoped semimetals it had the measured sign in CoSi, NbP, NbAs, TaAs and ScAs, but on r²SCAN's bands not in Fe₂VAl.", "Doping only moves the Fermi level in the static crystal's bands, which is crude at 10²¹ per cm³. Phonon drag and polarons are left out, and whether the crystal can be so doped or so heated isn't calculated."], "caution": "Some of these results are doubtful; see the notes after them.", "structure": {"cell": {"a": 5.827, "c": 14.481}, "sites": [["Sn", "2c", "1/3", "2/3", 0.25], ["Nb", "2a", 0, 0, 0], ["Nb", "4f", "1/3", "2/3", 0.5012], ["S", "12i", -0.0003, 0.3325, 0.6072]], "relaxed_in": "r²SCAN", "starting_structure": "a calculated one from the Materials Project"}, "values": {"net_doping_per_cm3": [1e+18, 1e+19, 1e+20, 1e+21], "seebeck_coefficient_microvolt_per_K": {"300 K": [14, 14, 14, 11], "600 K": [28, 28, 27, 21], "900 K": [39, 39, 38, 31]}, "seebeck_coefficient_with_scattering_by_density_of_states_microvolt_per_K": {"300 K": [3, 3, 3, -1], "600 K": [3, 3, 3, -2], "900 K": [-3, -3, -3, -7]}, "seebeck_coefficient_by_axis_microvolt_per_K": {"a": {"300 K": [14, 14, 14, 10], "600 K": [27, 27, 27, 21], "900 K": [38, 38, 37, 30]}, "c": {"300 K": [24, 24, 23, 17], "600 K": [50, 49, 48, 37], "900 K": [76, 76, 75, 64]}}, "conductivity_over_relaxation_time_1e18_per_ohm_m_s": {"300 K": [100, 100, 100, 120], "600 K": [100, 100, 100, 110], "900 K": [97, 97, 98, 110]}, "conductivity_over_relaxation_time_by_axis_1e18_per_ohm_m_s": {"a": {"300 K": [150, 150, 150, 170], "600 K": [150, 150, 150, 160], "900 K": [140, 140, 140, 160]}, "c": {"300 K": [9.0, 9.0, 9.2, 11], "600 K": [8.7, 8.7, 8.9, 11], "900 K": [8.3, 8.3, 8.5, 10]}}, "undoped_seebeck_coefficient_microvolt_per_K": {"300 K": 14, "600 K": 28, "900 K": 39}, "undoped_seebeck_coefficient_with_scattering_by_density_of_states_microvolt_per_K": {"300 K": 3, "600 K": 3, "900 K": -3}, "undoped_seebeck_coefficient_by_axis_microvolt_per_K": {"a": {"300 K": 14, "600 K": 27, "900 K": 38}, "c": {"300 K": 24, "600 K": 50, "900 K": 76}}, "undoped_conductivity_over_relaxation_time_1e18_per_ohm_m_s": {"300 K": 100, "600 K": 100, "900 K": 97}, "undoped_conductivity_over_relaxation_time_by_axis_1e18_per_ohm_m_s": {"a": {"300 K": 150, "600 K": 150, "900 K": 140}, "c": {"300 K": 9.0, "600 K": 8.7, "900 K": 8.3}}, "undoped_carriers_of_each_sign_per_cm3": {"300 K": 3e+21, "600 K": 3e+21, "900 K": 3e+21}, "fermi_level_below_the_valence_band_top_eV": {"300 K": [0.84, 0.84, 0.84, 0.9], "600 K": [0.83, 0.83, 0.84, 0.9], "900 K": [0.82, 0.82, 0.83, 0.89]}, "conductivity_mass_in_electron_masses": {"300 K": [1.2, 1.2, 1.2, 1.3], "600 K": [1.2, 1.2, 1.2, 1.3], "900 K": [1.3, 1.3, 1.3, 1.4]}, "seebeck_mass_in_electron_masses": {"300 K": [1.2, 1.2, 1.2, 1.0], "600 K": [1.2, 1.2, 1.2, 1.1], "900 K": [1.1, 1.1, 1.1, 1.0]}, "highest_power_factor_over_relaxation_time_1e10_W_per_m_K2_s": {"300 K": 2.1, "600 K": 7.8, "900 K": 15}, "doping_at_that_power_factor_per_cm3": {"300 K": 1e+17, "600 K": 1e+17, "900 K": 1e+17}, "seebeck_coefficient_at_that_power_factor_microvolt_per_K": {"300 K": 14, "600 K": 28, "900 K": 39}, "overlap_of_these_bands_eV": 1.48}, "ground_state": {"method": "r²SCAN", "program": "dft", "energy_above_hull_meV_per_atom": 0, "magnetic_order": "none"}, "notes_on_the_results": {"notes": ["The undoped crystal's own electrons and holes change the coefficient by 10 μV/K or more up to 10²¹ per cm³ at 300 K, up to 10²¹ at 600 K and up to 10²¹ at 900 K, and the second set's often at heavier doping and lower temperature too. Those values hang on the overlap, and on giving electrons and holes the same relaxation time. r²SCAN can close a real gap. HSE06 gives these bands no gap.", "The bands have an overlap of 1.48 eV, against an overlap of 1.47 eV without spin–orbit coupling. A narrow gap or an overlap can change much with the method, and these results with it.", "The sums count the calculated bands' states within 1.2 eV of the band edges, with BoltzTraP2's limit on the Fermi function's argument (fd._FD_XMAX) set to 60. For the second set, our script finds the mean squared velocity at each energy in bins of 0.005 meV, on up to eight randomly shifted k-meshes.", "BoltzTraP2 interpolated the bands from 589 k-points that symmetry leaves distinct, and misses further points in and around the overlap by about 1 meV. The crystal's lattice planes lie up to 14.5 Å apart, so each k-point near a band edge was put on a line of 12 across the zone, at right angles to those planes. As a check, the sums were repeated with lines of half as many, and with a Fourier series that is smoother from one line to the next, and on a coarser mesh of the interpolated bands, each time with other random shifts. That changes the given tables of Seebeck coefficients and conductivities by 1% or less, with a coefficient's size taken as at least 86 μV/K and at most 500.", "If the real crystal has a gap, even HSE06 may leave it too narrow or closed, since the structure was relaxed without one, which can move the bonds that set it.", "The undoped values hang on the overlap, and the coefficient above all on the assumption that electrons and holes have the same relaxation time. At 900 K the two sets disagree even in its sign, so the bands alone don't settle it.", "The highest power factor is sought among the dopings of 10¹⁷ to 10²¹ per cm³ that give the coefficient the carriers' own sign, and leave the Fermi level within 0.5 eV of the overlap. At 300, 600 and 900 K it is still rising at one of those limits. At 300, 600 and 900 K its coefficient is under 100 μV/K in size, so the carriers' own conduction of heat would leave a poor thermoelectric."]}, "run_times": {"this_property": ["r²SCAN+SOC single point with band energies, 5 runs (20 atoms, 147 k-points): from 34 s (bands at 10 k-points) to 2.0 min (bands at 108 k-points) on 16 vCPUs (AMD EPYC), summing to 6.9 min.", "r²SCAN+SOC single point with band energies, 2 runs (20 atoms, 147 k-points, bands at 137 k-points): 3.9 to 7.5 min each on 16 vCPUs (Intel Xeon).", "BoltzTraP2, band interpolation and Boltzmann transport, 4 runs (20 atoms, 34 bands): from 33 s to 2.1 min (both of those: 589 irreducible k-points) on 4 vCPUs, summing to 5.3 min.", "Together these used 5.2 vCPU-hours."]}}